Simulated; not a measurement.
{"formula": "In15Bi4Sb", "space_group": "P4/mmm", "property": "relaxed structure and formation energy", "method": {"name": "r²SCAN+rVV10", "program": "dft"}, "notes": ["DFT took every step of the relaxation. No distortion of lower symmetry was looked for, except any that an order of spins or orbitals brings, so the crystal may be unstable against one.", "The values with spin–orbit coupling rest on a further run, with no atom moved. All the others leave it out.", "The hull is built from a list of measured and predicted phases of these elements, in the same method. Most of those were relaxed by a learned potential and then loosely by DFT, which in a few left the potential's cell as it was.", "Without spin–orbit coupling, which lowers free atoms of Tl, Pb, Bi and Po, the cohesive energy is too high.", "The states at the Fermi level are averaged over about 0.1 eV.", "A label such as In1 counts that element's sites, in the structure's order.", "The formation energy is relative to fcc In, rhombohedral Bi and rhombohedral Sb.", "Our list of phases has no other structure of this formula, so none was compared."], "caution": "Some of these results are doubtful; see the notes after them.", "values": {"formation_energy_eV_per_atom": 0.041, "energy_above_hull_meV_per_atom": 77, "cohesive_energy_eV_per_atom": 2.59, "band_gap_eV": 0.0, "states_at_fermi_level_per_eV_per_atom": 0.47, "unenhanced_sommerfeld_coefficient_mJ_per_K2_per_mol_of_atoms": 1.12, "density_g_per_cm3": 8.11, "volume_Å3_per_atom": 27.45, "magnetic_order": "none", "formation_energy_with_spin_orbit_eV_per_atom": 0.035, "band_gap_with_spin_orbit_eV": 0.0, "states_at_fermi_level_with_spin_orbit_per_eV_per_atom": 0.47, "dimensions_of_bonding": 3, "is_polar": false, "nearest_neighbours_Å": {"In–Bi": 3.29, "In–In": 3.29, "In–Sb": 3.29}, "neighbours": {"In1": "4 Sb at 3.29 Å and 8 In at 3.38 Å [cuboctahedron]", "In2 and In6": "8 In at 3.29 to 3.46 Å and 4 Bi at 3.45 Å [cuboctahedron]", "In3 and In4": "4 Bi at 3.29 Å and 8 In at 3.45 to 3.46 Å [cuboctahedron]", "In5": "8 In (4 at 3.29, 2 at 3.38 and 2 at 3.46 Å), 2 Sb at 3.38 Å and 2 Bi at 3.47 Å [cuboctahedron]", "Bi1 and Bi2": "12 In at 3.29 to 3.47 Å [cuboctahedron]", "Sb": "12 In (4 at 3.29 and 8 at 3.38 Å) [cuboctahedron]"}, "lowest_mixture_of_other_formulas": [{"formula": "In", "share_of_atoms": 0.5}, {"formula": "InBi", "space_group": "F-43m", "share_of_atoms": 0.4, "formation_energy_eV_per_atom": -0.04, "structure_is_from": "the Materials Project"}, {"formula": "InSb", "space_group": "F-43m", "share_of_atoms": 0.1, "formation_energy_eV_per_atom": -0.201, "structure_is_from": "the Materials Project"}], "energy_above_that_mixture_meV_per_atom": 77, "lower_form_from_a_second_start": {"space_group": "P4/mmm", "cell": {"a": 5.055, "c": 21.402}, "sites": [["In", "1a", 0, 0, 0], ["In", "2e", 0, 0.5, 0.5], ["In", "2g", 0, 0, 0.1971], ["In", "2g", 0, 0, 0.3989], ["In", "4i", 0, 0.5, 0.0966], ["In", "4i", 0, 0.5, 0.2985], ["Bi", "2h", 0.5, 0.5, 0.1983], ["Bi", "2h", 0.5, 0.5, 0.3994], ["Sb", "1c", 0.5, 0.5, 0]]}}, "structure": {"cell": {"a": 4.657, "c": 25.312}, "sites": [["In", "1a", 0, 0, 0], ["In", "2e", 0, 0.5, 0.5], ["In", "2g", 0, 0, 0.1977], ["In", "2g", 0, 0, 0.3991], ["In", "4i", 0, 0.5, 0.0968], ["In", "4i", 0, 0.5, 0.2987], ["Bi", "2h", 0.5, 0.5, 0.1983], ["Bi", "2h", 0.5, 0.5, 0.3994], ["Sb", "1c", 0.5, 0.5, 0]], "relaxed_in": "r²SCAN+rVV10", "before_relaxation": {"source": "a calculated one from the Alexandria database", "space_group": "P4/mmm", "cell": {"a": 4.758, "c": 25.674}, "sites": [["In", "1a", 0, 0, 0], ["In", "2e", 0, 0.5, 0.5], ["In", "2g", 0, 0, 0.1975], ["In", "2g", 0, 0, 0.399], ["In", "4i", 0, 0.5, 0.0969], ["In", "4i", 0, 0.5, 0.2986], ["Bi", "2h", 0.5, 0.5, 0.1983], ["Bi", "2h", 0.5, 0.5, 0.3996], ["Sb", "1c", 0.5, 0.5, 0]]}}, "notes_on_the_results": {"notes": ["Started from a learned potential's guess instead, DFT relaxes the crystal into another form, with space group P4/mmm and 27.34 Å³ per atom, which is 6 meV per atom lower, and which the energy above the hull doesn't count.", "Neighbours in that form: In1 has 8 In at 3.27 Å and 4 Sb at 3.57 Å [cuboctahedron]. In2 and In6 have 4 Bi at 3.32 Å and 8 In at 3.32 to 3.57 Å [cuboctahedron]. In3 and In4 have 8 In at 3.32 to 3.33 Å and 4 Bi at 3.57 Å [cuboctahedron]. In5 has 8 In (2 at 3.27, 2 at 3.32 and 4 at 3.57 Å), 2 Sb at 3.27 Å and 2 Bi at 3.34 Å [cuboctahedron]. Bi1 and Bi2 have 12 In at 3.32 to 3.57 Å [cuboctahedron]. Sb has 12 In (8 at 3.27 and 4 at 3.57 Å) [cuboctahedron].", "The other values and the later notes are of the crystal, and not of that form.", "The InBi in the mixture lies 13 meV per atom below a measured form, which is in space group P4/nmm (COD 9008957).", "No lower state came from starting with parallel or opposed spins."], "on_the_method": {"known_error": "On compounds with a large volume per atom in our tests, it missed measured formation enthalpies by 0.06 eV per atom and volumes by 1.7% on average. Its competing phases and elements may have used any of our builds. Put on one zero, their energies agreed within 0.13 meV per atom in nine of ten, but about one magnetic run in fifty ended in another state."}}, "run_times": {"relaxation_and_ground_state": ["The learned potential PET-MAD, first guess at the structure, which DFT may not use (20 atoms): 19 s on 4 vCPUs (Intel Xeon).", "r²SCAN+rVV10 single point, 4 runs (20 atoms): from 12 s (64 k-points, light settings) to 24 s (25 k-points, spin-polarised) on 4 vCPUs (AMD EPYC), summing to 65 s.", "r²SCAN+rVV10 single point, 16 runs (light settings): from 5 s (20 atoms, 98 k-points) to 20 s (20 atoms, 64 k-points, spin-polarised) on 16 vCPUs, summing to 3.4 min.", "r²SCAN+rVV10 relaxation, 8 runs (20 atoms): from 7 s (64 k-points, 2 steps) to 73 s (392 k-points, 5 steps) on 16 vCPUs, summing to 4.2 min.", "r²SCAN+rVV10 single point with band energies (20 atoms, 98 k-points, bands at 62 k-points): 32 s on 16 vCPUs (Intel Xeon).", "r²SCAN+rVV10 single point with density of states (20 atoms, 50 k-points, 400-point k-mesh for the density of states): 19 s on 16 vCPUs (Intel Xeon).", "r²SCAN+rVV10+SOC single point with density of states (20 atoms, 50 k-points, 400-point k-mesh for the density of states): 71 s on 16 vCPUs (Intel Xeon).", "Together these used 2.6 vCPU-hours."]}}